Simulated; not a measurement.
{"formula": "NiCu", "space_group": "I4_1/amd", "property": "electric field gradients and quadrupole couplings", "method": {"name": "r²SCAN", "program": "our DFT code", "known_error": "In our tests on 74 crystals, none a known magnet or with a U, 83 quadrupole couplings lay typically 10% from the measured ones, but small ones can be far off, and in four salts with nearly degenerate d orbitals Fe's Mössbauer splittings were mostly 1.6 to 3 times too large."}, "notes": ["The gradients are for atoms at rest. Vzz is the tensor's principal value of largest size. A coupling is the size of eQVzz/h, for the isotope's tabulated quadrupole moment Q (Stone, IAEA, INDC(NDS)-0833, 2021).", "The gradient at Ni is less sure than the known error says. In our repeats of gradients over 0.3 × 10²¹ V/m² that passed our other checks, our DFT code's and VASP's sizes differed by over a quarter at 17 of 48 sites of Ni and 12 of 44 of Ir, against 4% of all others.", "The gradients are those of the magnetic state, whose order, uneven filling of the orbitals or slight distortion can give a site a gradient or an asymmetry that the structure's symmetry forbids. Where it makes a site's atoms differ, the largest is given. An NQR line leaves out the hyperfine field of that order, which would split it.", "The remaining notes are on the crystal's structure and ground state.", "r²SCAN can give a metal moments that are too large, or that the real one lacks, and can choose the wrong order."], "caution": "Some of these results are doubtful; see the notes after them.", "structure": {"origin_choice": 2, "cell": {"a": 3.544, "c": 6.956}, "sites": [["Ni", "4a", 0, 0.75, 0.125], ["Cu", "4b", 0, 0.25, 0.375]], "relaxed_in": "r²SCAN", "starting_structure": "a calculated one from the Alexandria database"}, "values": {"sites": {"Ni": {"Vzz_1e21_V_per_m2": 1.09, "asymmetry": 0.0, "isotope": "61Ni", "quadrupole_coupling_size_MHz": 4.28, "highest_NQR_line_MHz": 2.14}, "Cu": {"Vzz_1e21_V_per_m2": 0.8, "asymmetry": 0.0, "Vzz_axis": "along c", "isotope": "63Cu", "quadrupole_coupling_size_MHz": 4.26, "highest_NQR_line_MHz": 2.13}}}, "ground_state": {"method": "r²SCAN", "program": "our DFT code", "energy_above_hull_meV_per_atom": 62, "magnetic_order": "ferromagnetic", "kind_of_order_is_decided_in_this_method": false}, "notes_on_the_results": {"notes": ["By Löwdin's projections, Cu's d orbitals hold 9.76 electrons, and dxy + dx²−y² − (dxz + dyz)/2 − dz² is +0.01, with z along the axis of Vzz. These counts move charge from anions to cations, so they compare only between sites with like neighbours, and to about 0.03 electron. A positive imbalance makes Vzz more positive, but uneven p orbitals, which aren't counted, often outweigh it.", "At Ni, a coarser mesh of k-points may change the gradient by up to a quarter, or by 0.04 × 10²¹ V/m² where it is small.", "The remaining notes are on the crystal's structure and ground state.", "Another structure of this formula, one from the Materials Project in space group R-3m, lies 23 meV per atom below the crystal.", "The magnetic order is undecided, since the lowest states are too close to rank with confidence."]}, "run_times": {"this_property": ["Our DFT code, r²SCAN single point with electric field gradients, 2 runs (4 atoms, spin-polarised): 34 s (9,216 k-points) and 75 s (25,725 k-points) on 16 vCPUs (AMD EPYC).", "Our DFT code, r²SCAN single point (4 atoms, 4,800 k-points, spin-polarised): 86 s on 4 vCPUs (AMD EPYC).", "Together these used 35 vCPU-minutes."]}}